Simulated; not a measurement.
{"formula": "Ba(AsF6)2", "space_group": "P1", "property": "one free layer's structure and bands, and the energy to peel it off the crystal", "method": {"name": "r²SCAN+rVV10, with HSE06 for the gap that is marked so", "program": "dft", "known_error": "In our tests its exfoliation energies lay within the wide scatter of measurements for three crystals and 35% under the one measurement for a fourth, the gaps of 11 monolayers were on average a fifth narrower than tunnelling spectra give on a substrate (which itself narrows them), and the ionisation energies of three dichalcogenides were within 0.15 eV of the usual values on a substrate, so that with the narrow gaps their affinities came out 0.4 to 0.6 eV too large, while wide-gap BN's ionisation energy was 1.5 eV too small. Those tests were all without HSE06."}, "notes": ["Here k is in the reciprocal vectors of the layer's cell.", "The layer's values leave out spin–orbit coupling.", "The shortest contact between the crystal's layers is F–F.", "The layer was relaxed with about 14 Å of vacuum between its images, keeping its symmetry, and wasn't tested for distortions or unstable vibrations. Its cell is converged to about 0.3% by its stress, with any steps made between relaxations in fixed cells.", "The space group and the ground state are the bulk crystal's, as are the sizes of the errors in the later notes, though their warnings about the method hold for the layer too.", "The remaining notes are on the crystal's structure and ground state.", "The gap of a halide in r²SCAN+rVV10 is typically 25 to 35% too narrow, by our tests."], "caution": "Some of these results are doubtful; see the notes after them.", "values": {"exfoliation_energy_meV_per_Å2": 9.3, "exfoliation_energy_meV_per_atom": 14, "layer_band_gap_eV": 6.61, "layer_gap_is_direct": null, "layer_least_direct_gap_eV": 6.63, "layer_least_direct_gap_at": "Γ", "layer_band_gap_hse06_eV": 8.25, "layer_ionisation_energy_eV": 11.25, "layer_electron_affinity_eV": 4.64, "layer_magnetic_order": "none", "layer_thickness_between_outermost_nuclei_Å": 7.52, "layer_strain_when_freed_percent": {"least": -0.2, "greatest": 0.4}, "layer_spacing_in_the_crystal_Å": 9.14, "shortest_contact_between_layers_Å": 2.8}, "structure": {"free_layer": {"layer_group_in_its_standard_setting": "c211", "cell": {"a": 4.897, "b": 5.322, "gamma": 117.39}, "columns": ["element", "x", "y", "height_Å"], "atoms": [["Ba", 0.01, 0.02, 0.0], ["As", 0.4182, 0.6274, -2.414], ["As", 0.2092, 0.6274, 2.414], ["F", 0.3232, 0.7609, -3.758], ["F", 0.4181, 0.3472, -3.219], ["F", 0.8115, 0.8364, -2.611], ["F", 0.0369, 0.4262, -1.903], ["F", 0.4296, 0.9081, -1.375], ["F", 0.5166, 0.506, -0.873], ["F", 0.9894, 0.506, 0.873], ["F", 0.4785, 0.9081, 1.375], ["F", 0.3893, 0.4262, 1.903], ["F", 0.0249, 0.8364, 2.611], ["F", 0.9291, 0.3472, 3.219], ["F", 0.4377, 0.7609, 3.758]], "relaxed_in": "r²SCAN+rVV10"}, "bulk_crystal": {"cell": {"a": 4.907, "b": 5.307, "c": 9.508, "alpha": 89.7, "beta": 104.37, "gamma": 117.48}, "sites": [["Ba", "1a", 0, 0, 0], ["As", "1a", 0.2495, 0.5433, 0.7354], ["As", "1a", 0.3627, 0.6747, 0.2629], ["F", "1a", 0.0426, 0.512, 0.0935], ["F", "1a", 0.3313, 0.8524, 0.8504], ["F", "1a", 0.1953, 0.2412, 0.6461], ["F", "1a", 0.1375, 0.4071, 0.348], ["F", "1a", 0.1862, 0.8836, 0.2862], ["F", "1a", 0.6294, 0.7476, 0.7139], ["F", "1a", 0.4489, 0.4612, 0.9035], ["F", "1a", 0.562, -0.0669, 0.1511], ["F", "1a", 0.5146, 0.4653, 0.2059], ["F", "1a", 0.676, 0.8453, 0.4116], ["F", "1a", 1.0668, 0.6446, 0.5895], ["F", "1a", 0.9018, 0.3549, 0.7907]], "relaxed_in": "r²SCAN+rVV10", "starting_structure": "a guess, made by putting other elements into another crystal's structure, and relaxing or resizing it with learned potentials"}}, "ground_state": {"method": "r²SCAN+rVV10", "program": "dft", "energy_above_hull_meV_per_atom": 0, "magnetic_order": "none"}, "notes_on_the_results": {"notes": ["The layer's gap comes out indirect, with its valence top at k = (0, 0.5) and its conduction bottom at Γ, but by under 0.1 eV, too little for the method to settle.", "In HSE06, by the DFT code, at the same positions and without spin–orbit coupling, the layer's gap is 8.25 eV, direct or nearly so. The crystal's gap in HSE06 is 8.06 eV.", "The remaining notes are on the crystal's structure and ground state.", "The crystal's relaxation moved far from the starting structure."]}, "run_times": {"this_property": ["r²SCAN+rVV10 single point, 10 runs (15 atoms, 75 k-points): 9 to 13 s each on 16 vCPUs (AMD EPYC), summing to 1.8 min.", "r²SCAN+rVV10 single point, 2 runs (15 atoms, 25 k-points, cell with vacuum): 27 to 29 s each on 4 vCPUs (AMD EPYC).", "r²SCAN+rVV10 relaxation in a fixed cell, 5 runs (15 atoms, 25 k-points, cell with vacuum): from 13 s (5 steps) to 20 s (6 steps) on 16 vCPUs, summing to 80 s.", "r²SCAN+rVV10 single point with band energies, 2 runs (15 atoms, 25 k-points, cell with vacuum): 16 s (bands at 19 k-points) and 25 s (bands at 56 k-points) on 16 vCPUs (AMD EPYC).", "HSE06 single point with band energies, 2 runs (15 atoms): 27 s (24 k-points, bands at 2 k-points) and 55 s (15 k-points, bands at 4 k-points, cell with vacuum) on 16 vCPUs (AMD EPYC).", "Together these used 87 vCPU-minutes."]}}